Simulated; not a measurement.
{"formula": "V3WMo8", "space_group": "Immm", "property": "relaxed structure and formation energy", "method": {"name": "r²SCAN", "program": "dft", "known_error": "On alloys and other crystals with few anions or none in our tests, it missed measured formation enthalpies by 0.05 eV per atom and volumes by 1.5% on average. Its competing phases and elements may have used any of our builds. Put on one zero, their energies agreed within 0.13 meV per atom in nine of ten, but about one magnetic run in fifty ended in another state."}, "notes": ["A learned potential took the relaxation's first steps, and DFT finished it. No distortion of lower symmetry was looked for, except any that an order of spins or orbitals brings, so the crystal may be unstable against one.", "The values with spin–orbit coupling rest on a further run, with no atom moved. All the others leave it out.", "The hull is built from a list of measured and predicted phases of these elements, in the same method. Most of those were relaxed by a learned potential and then loosely by DFT, which in a few left the potential's cell as it was.", "In our tests the cohesive energies of 22 transition metals missed by 0.4 eV per atom on average, and a compound carries its elements' errors in proportion.", "The states at the Fermi level are averaged over about 0.1 eV.", "A label such as V1 counts that element's sites, in the structure's order.", "The formation energy is relative to bcc V, bcc W and bcc Mo.", "Our list of phases has no other structure of this formula, so none was compared."], "structure": {"cell": {"a": 4.397, "b": 8.799, "c": 9.321}, "sites": [["V", "2a", 0, 0, 0], ["V", "4h", 0, 0.2519, 0.5], ["W", "2d", 0.5, 0, 0.5], ["Mo", "4i", 0, 0, 0.3327], ["Mo", "4j", 0.5, 0, 0.164], ["Mo", "8l", 0, 0.2488, 0.1662]], "relaxed_in": "r²SCAN", "before_relaxation": {"source": "a guess, made by putting other elements into another crystal's structure, and relaxing or resizing it with learned potentials", "space_group": "Immm", "cell": {"a": 4.402, "b": 8.801, "c": 9.337}, "sites": [["V", "2a", 0, 0, 0], ["V", "4h", 0, 0.2516, 0.5], ["W", "2d", 0.5, 0, 0.5], ["Mo", "4i", 0, 0, 0.3331], ["Mo", "4j", 0.5, 0, 0.1639], ["Mo", "8l", 0, 0.2486, 0.1661]]}}, "values": {"formation_energy_eV_per_atom": -0.109, "energy_above_hull_meV_per_atom": 0, "cohesive_energy_eV_per_atom": 5.69, "band_gap_eV": 0.0, "states_at_fermi_level_per_eV_per_atom": 0.54, "unenhanced_sommerfeld_coefficient_mJ_per_K2_per_mol_of_atoms": 1.26, "density_g_per_cm3": 10.17, "volume_Å3_per_atom": 15.02, "magnetic_order": "none", "formation_energy_with_spin_orbit_eV_per_atom": -0.106, "band_gap_with_spin_orbit_eV": 0.0, "states_at_fermi_level_with_spin_orbit_per_eV_per_atom": 0.53, "dimensions_of_bonding": 3, "is_polar": false, "nearest_neighbours_Å": {"V–Mo": 2.66, "Mo–Mo": 2.68, "W–Mo": 2.7}, "neighbours": {"V1": "10 Mo (8 at 2.68 and 2 at 3.10 Å) and 4 V at 3.10 Å", "V2": "10 Mo (8 at 2.66 to 2.71 and 2 at 3.11 Å), 2 V at 3.10 Å and 2 W at 3.12 Å", "W": "10 Mo (8 at 2.70 and 2 at 3.13 Å) and 4 V at 3.12 Å", "Mo1": "9 Mo (2 at 2.68, 2 at 2.70 and 5 at 3.12 Å), 2 W at 2.70 Å and 3 V (2 at 2.71 and 1 at 3.10 Å)", "Mo2": "4 V (2 at 2.66 and 2 at 2.68 Å), 9 Mo (4 at 2.70 to 2.72 and 5 at 3.06 to 3.10 Å) and 1 W at 3.13 Å", "Mo3": "4 V (1 at 2.68, 2 at 2.69 and 1 at 3.11 Å), 9 Mo (4 at 2.68 to 2.72 and 5 at 3.10 to 3.12 Å) and 1 W at 2.70 Å"}, "lowest_mixture_of_other_formulas": [{"formula": "V2Mo7", "space_group": "P-3m1", "share_of_atoms": 0.5, "formation_energy_eV_per_atom": -0.098, "structure_is_by_analogy": true}, {"formula": "VWMo2", "space_group": "Fm-3m", "share_of_atoms": 0.333, "formation_energy_eV_per_atom": -0.111, "structure_is_from": "OQMD"}, {"formula": "VMo2", "space_group": "I4/mmm", "share_of_atoms": 0.167, "formation_energy_eV_per_atom": -0.131, "structure_is_from": "Alexandria"}], "energy_above_that_mixture_meV_per_atom": -1}, "notes_on_the_results": {"notes": ["The relaxed crystal is itself among the listed phases, one built by analogy with a form of Nb₃WMo₈.", "No lower state came from starting with parallel or opposed spins."]}, "run_times": {"relaxation_and_ground_state": ["The learned potential PET-OMat, first guess at the structure, which DFT may not use (12 atoms): 12 s on 4 vCPUs (AMD EPYC).", "r²SCAN single point, 8 runs (12 atoms): from 12 s (192 k-points, light settings) to 28 s (180 k-points, spin-polarised, light settings) on 4 vCPUs (AMD EPYC), summing to 2.5 min.", "r²SCAN single point, 5 runs: from 12 s (12 atoms, 540 k-points) to 41 s (24 atoms, 96 k-points, spin-polarised, light settings) on 16 vCPUs (AMD EPYC), summing to 1.9 min.", "r²SCAN relaxation, 2 runs (12 atoms): 10 s (288 k-points, 6 steps) and 20 s (540 k-points, 5 steps) on 16 vCPUs (AMD EPYC).", "r²SCAN single point with band energies (12 atoms, 288 k-points, bands at 192 k-points): 21 s on 16 vCPUs (AMD EPYC).", "r²SCAN single point with density of states (12 atoms, 144 k-points, 1,152-point k-mesh for the density of states): 12 s on 16 vCPUs (AMD EPYC).", "r²SCAN+SOC single point with density of states (12 atoms, 144 k-points, 1,152-point k-mesh for the density of states): 43 s on 16 vCPUs (AMD EPYC).", "Together these used 69 vCPU-minutes."]}}